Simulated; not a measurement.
{"formula": "Li3Ag2Ge3", "space_group": "Pn-3m", "property": "plasma frequency and Fermi velocity", "method": {"name": "r²SCAN", "program": "The DFT code and BoltzTraP2 26.3.1", "known_error": "In our tests on 28 metals, its plasma frequencies missed the measured ones by 13% in the median and were mostly too high, most of all in the magnets Fe and FeSn, at 1.7 and 2.6 times the measured."}, "notes": ["BoltzTraP2 interpolated the bands from 506 irreducible k-points. The sums over the Fermi surface are at 300 K, without spin–orbit coupling. The plasma frequency is Drude's, unscreened. All electrons are taken to have one mean free path λ, which isn't calculated. Correlations that make electrons heavier are left out."], "values": {"plasma_frequency_eV": 4.33, "rms_fermi_velocity_1e5_m_per_s": 7.85, "resistivity_times_mean_free_path_1e-16_ohm_m2": 22.5}, "structure": {"origin_choice": 2, "cell": {"a": 6.378}, "sites": [["Li", "2a", 0.25, 0.25, 0.25], ["Li", "4b", 0, 0, 0], ["Ag", "4c", 0.5, 0.5, 0.5], ["Ge", "6d", 0.25, 0.75, 0.75]], "relaxed_in": "r²SCAN", "starting_structure": "a calculated one from the Materials Project"}, "ground_state": {"method": "r²SCAN", "program": "dft", "energy_above_hull_meV_per_atom": 127, "magnetic_order": "none"}, "notes_on_the_results": {"notes": ["On their own k-mesh, these sums have 0.19 states per eV and atom at the Fermi level."]}, "run_times": {"this_property": ["r²SCAN single point with band energies (16 atoms, 256 k-points, bands at 20 k-points): 17 s on 4 vCPUs (AMD EPYC).", "r²SCAN single point with band energies, 8 runs (16 atoms, 256 k-points): from 8 s (bands at 44 k-points) to 28 s (bands at 506 k-points) on 16 vCPUs (AMD EPYC), summing to 2.7 min.", "BoltzTraP2, band interpolation and Boltzmann transport, 5 runs (16 atoms, 9 bands): from 10 s (20 irreducible k-points) to 25 s (231 irreducible k-points) on 4 vCPUs (AMD EPYC), summing to 78 s.", "Together these used 49 vCPU-minutes."]}}